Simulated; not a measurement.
{"formula": "Y3SiN", "space_group": "Cmcm", "property": "magnetic moments under pressure", "method": {"name": "r²SCAN, from cells of slightly less and more volume with the shape and atoms relaxed, at 0 K", "program": "dft", "known_error": "In our tests of r²SCAN on three strongly magnetic metals, the net moment's fall with pressure was within 12% of the measured one in two of them, but three times too small in YFe₂, and in 29 crystals whose d ln m/d ln V was 1 or more, another meta-GGA found no magnetic order in half, and typically differed by a factor of two in the rest."}, "caution": "The crystal's structure or ground state is in some doubt; see the notes after the results.", "structure": {"cell": {"a": 3.668, "b": 12.237, "c": 9.297}, "sites": [["Y", "4c", 0, 0.0569, 0.25], ["Y", "8f", 0, 0.3722, 0.0524], ["Si", "4c", 0, 0.7454, 0.25], ["N", "4a", 0, 0, 0]], "relaxed_in": "r²SCAN", "starting_structure": "a calculated one from the Alexandria database"}, "values": {"log_moment_slope_with_log_volume": -0.12, "hydrostatic_bulk_modulus_GPa": 94.8}, "ground_state": {"method": "r²SCAN", "program": "dft", "energy_above_hull_meV_per_atom": 81, "magnetic_order": "antiferromagnetic"}, "notes_on_the_results": {"notes": ["With 2% less and more volume (steps of 0.02 in ln V), and the shape and atoms relaxed, in the same magnetic order, the pressure changes by +1.97 and −1.82 GPa, which is a bulk modulus of 94.8 GPa. Each 1% of volume changes a by 0.37%, b by 0.37% and c by 0.26%.", "The integral of the spin density's size, which is 0.27 μB per atom, changes by +0.22% when squeezed and by −0.25% when stretched, so d ln m/d ln V is −0.12.", "The remaining notes are on the crystal's structure and ground state.", "Only some starts reach its moments, and DFT often gives such a metal moments that the real one lacks, so this one's may not be real."]}, "run_times": {"this_property": ["r²SCAN relaxation in a fixed cell, 8 runs (20 atoms, 216 k-points, spin-polarised): from 31 s (2 steps) to 63 s (4 steps) on 16 vCPUs (AMD EPYC), summing to 5.4 min."]}}